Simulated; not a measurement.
{"formula": "MnZrF6", "space_group": "C2/m", "property": "relaxed structure and formation energy", "method": {"name": "r²SCAN+U+rVV10 (U = 1.7 eV on Mn)", "program": "dft", "known_error": "On oxides and halides with a U in our tests, it missed measured formation enthalpies by 0.03 eV per atom and volumes by 2% on average; but in 131 F-rich crystals, r²SCAN+rVV10, mostly without a U, made every volume smaller than the measured one, by 6% on average. Its competing phases and elements may have used any of our builds. Put on one zero, their energies agreed within 0.13 meV per atom in nine of ten, but about one magnetic run in fifty ended in another state."}, "notes": ["A learned potential took the relaxation's first steps, and DFT finished it. No distortion of lower symmetry was looked for, except any that an order of spins or orbitals brings, so the crystal may be unstable against one.", "The hull is built from a list of measured and predicted phases of these elements, in the same method. Most of those were relaxed by a learned potential and then loosely by DFT, which in a few left the potential's cell as it was.", "The energies of the metals with a U, and of O₂, F₂ and Cl₂, each have a shift that is fitted to measured formation enthalpies.", "In our tests on fluorides of Cr and Co, the method favoured the metal's higher valence by about 0.2 eV per metal atom, which bears on the energy above the hull.", "A label such as F1 counts that element's sites, in the structure's order.", "The formation energy is relative to Mn's fitted energy, ω-Zr (not its usual form) and F₂'s fitted energy.", "In our tests on five chlorides and bromides, the gap in r²SCAN with a U was up to 1.5 eV too narrow. We have tested no fluoride, whose gap may be several eV too narrow.", "r²SCAN+U+rVV10 can choose the wrong magnetic order, or give one to a crystal that really has none."], "caution": "Some of these results are doubtful; see the notes after them.", "values": {"formation_energy_eV_per_atom": -3.555, "energy_above_hull_meV_per_atom": 98, "band_gap_eV": 4.25, "gap_is_direct": false, "least_direct_gap_eV": 4.43, "density_g_per_cm3": 3.92, "volume_Å3_per_atom": 13.77, "magnetic_order": "ferromagnetic", "kind_of_order_is_decided_in_this_method": false, "net_moment_μB_per_formula_unit": 5.0, "dimensions_of_bonding": 2, "is_polar": false, "nearest_neighbours_Å": {"Zr–F": 2.01, "Mn–F": 2.06}, "neighbours": {"Mn": "6 F (2 at 2.06 and 4 at 2.17 Å) [MnF₆ octahedron, angles 73 to 107°]", "Zr": "6 F (2 at 2.01 and 4 at 2.03 Å) [ZrF₆ octahedron, angles 79 to 101°]", "F1": "1 Zr at 2.01 Å and 1 Mn at 2.06 Å (Zr–F–Mn 179°)", "F2": "1 Zr at 2.03 Å and 1 Mn at 2.17 Å (Zr–F–Mn 104°)"}, "shortest_distances_of_other_pairs_Å": {"Mn–Zr": 3.3}, "lowest_mixture_of_other_formulas": [{"formula": "Mn2ZrF8", "space_group": "I-42m", "share_of_atoms": 0.688, "formation_energy_eV_per_atom": -3.467, "structure_is_from": "our own calculations"}, {"formula": "ZrF4", "space_group": "P2_1/c", "share_of_atoms": 0.312, "formation_energy_eV_per_atom": -4.064, "structure_is_from": "the Materials Project"}], "energy_above_that_mixture_meV_per_atom": 98}, "measured": ["Measured on MnZrF6 (cubic, ordered ReO3 type, Fm-3m): density 3.177 g/cm³ (X-ray density).", "Measured on MnZrF6 (phase not stated): density 3.2 g/cm³ (directly measured density)."], "structure": {"cell": {"a": 5.243, "b": 8.189, "c": 5.242, "beta": 101.89}, "sites": [["Mn", "2a", 0, 0, 0], ["Zr", "2d", 0, 0.5, 0.5], ["F", "4i", 0.2511, 0, 0.7445], ["F", "8j", 0.2351, 0.3425, 0.7378]], "relaxed_in": "r²SCAN+U+rVV10 (U = 1.7 eV on Mn)", "before_relaxation": {"source": "a calculated one from the Alexandria database", "space_group": "C2/m", "cell": {"a": 5.333, "b": 8.901, "c": 5.332, "beta": 102.06}, "sites": [["Mn", "2a", 0, 0, 0], ["Zr", "2d", 0, 0.5, 0.5], ["F", "4i", 0.254, 0, 0.747], ["F", "8j", 0.2364, 0.3532, 0.7361]]}}, "notes_on_the_results": {"notes": ["Another state ties with parallel spins, which are shown by convention.", "The lowest orders that were compared lie within 1 meV per magnetic atom of each other, so in this method the crystal would order only below about 10 K, if at all, unless other pairs of spins couple more strongly.", "Through its 6 F, Mn shares edges with 2 Zr, and corners with 2 Zr. Through its 6 F, Zr shares edges with 2 Mn, and corners with 2 Mn.", "The strongest bonds, judged by their lengths, form layers, and the shortest contact between those is F–F at 2.81 Å.", "Another structure of this formula, one from our own calculations in space group C2/m too but with its atoms arranged differently, lies 97 meV per atom below the crystal. That structure has a formation energy of −3.652 eV per atom and 12.6 Å³ per atom, and is listed with 16 atoms in its primitive cell. On its own mesh of k-points, that structure's gap is 4.4 eV in r²SCAN+U+rVV10 (a full calculation may find another magnetic order, and a gap that differs by about 1 eV).", "The magnetic order is undecided, since the lowest states are too close to rank with confidence.", "The gap depends on the order: in r²SCAN+U+rVV10 and on the same k-points, another state, with opposed spins and no net moment, has a gap that is 0.24 eV wider.", "Occupations of the d shells' natural orbitals, out of 1 for each spin, with U = 1.7 eV on Mn: Mn, majority 1.00 × 4, 0.99 and minority 0.07, 0.06, 0.02 × 3.", "The band gap runs from the top of the valence bands at the zone-boundary point k = (0, 0, 0.5) in the majority spin to the bottom of the conduction bands at the zone-boundary point k = (0, 1, 0) in the other. The least direct gap within one spin lies at the zone-boundary point k = (0, 1, 0.5). Here k is in the reciprocal axes of the conventional cell."]}, "run_times": {"relaxation_and_ground_state": ["The learned potential PET-OMat, first guess at the structure, which DFT may not use (8 atoms): 17 s on 4 vCPUs (Intel Xeon).", "r²SCAN+U+rVV10 single point, 10 runs (spin-polarised): from 9 s (8 atoms, 90 k-points, light settings) to 27 s (16 atoms, 48 k-points, light settings) on 4 vCPUs (Intel Xeon), summing to 2.1 min.", "r²SCAN+U+rVV10 single point, 8 runs (spin-polarised, light settings): from 5 s (16 atoms, 64 k-points) to 12 s (16 atoms, 120 k-points) on 16 vCPUs, summing to 59 s.", "r²SCAN+U+rVV10 relaxation, 7 runs (spin-polarised): from 7 s (8 atoms, 84 k-points, 2 steps) to 26 s (16 atoms, 45 k-points, 9 steps) on 16 vCPUs, summing to 89 s.", "r²SCAN+U+rVV10 single point with band energies, 3 runs (8 atoms, 392 k-points, spin-polarised): from 8 s (bands at 159 k-points) to 13 s (bands at 47 k-points) on 16 vCPUs, summing to 29 s.", "Together these used 57 vCPU-minutes."]}}